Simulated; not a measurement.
{"formula": "Ta2Ni3Pt2", "space_group": "C2/m", "property": "relaxed structure and formation energy", "method": {"name": "r²SCAN", "program": "dft", "known_error": "On alloys and other crystals with few anions or none in our tests, it missed measured formation enthalpies by 0.05 eV per atom and volumes by 1.5% on average. Its competing phases and elements may have used any of our builds. Put on one zero, their energies agreed within 0.13 meV per atom in nine of ten, but about one magnetic run in fifty ended in another state."}, "notes": ["A learned potential took the relaxation's first steps, and DFT finished it. No distortion of lower symmetry was looked for, except any that an order of spins or orbitals brings, so the crystal may be unstable against one.", "The values with spin–orbit coupling rest on a further run, with no atom moved. All the others leave it out.", "The hull is built from a list of measured and predicted phases of these elements, in the same method. Most of those were relaxed by a learned potential and then loosely by DFT, which in a few left the potential's cell as it was.", "In our tests the cohesive energies of 22 transition metals missed by 0.4 eV per atom on average, and a compound carries its elements' errors in proportion.", "The states at the Fermi level are averaged over about 0.1 eV.", "A label such as Ni1 counts that element's sites, in the structure's order.", "The formation energy is relative to bcc Ta, ferromagnetic fcc Ni and fcc Pt.", "Our list of phases has no other structure of this formula, so none was compared."], "structure": {"cell": {"a": 8.689, "b": 3.639, "c": 6.151, "beta": 96.31}, "sites": [["Ta", "4i", 0.42, 0, 0.2613], ["Ni", "2a", 0, 0, 0], ["Ni", "4i", 0.2889, 0, 0.8782], ["Pt", "4i", 0.1377, 0, 0.4091]], "relaxed_in": "r²SCAN", "before_relaxation": {"source": "a calculated one from the Alexandria database", "space_group": "C2/m", "cell": {"a": 8.772, "b": 3.671, "c": 6.203, "beta": 96.3}, "sites": [["Ta", "4i", 0.4202, 0, 0.2621], ["Ni", "2a", 0, 0, 0], ["Ni", "4i", 0.2891, 0, 0.8778], ["Pt", "4i", 0.1377, 0, 0.4099]]}}, "values": {"formation_energy_eV_per_atom": -0.536, "energy_above_hull_meV_per_atom": 23, "cohesive_energy_eV_per_atom": 6.43, "band_gap_eV": 0.0, "states_at_fermi_level_per_eV_per_atom": 0.45, "unenhanced_sommerfeld_coefficient_mJ_per_K2_per_mol_of_atoms": 1.05, "density_g_per_cm3": 15.95, "volume_Å3_per_atom": 13.81, "magnetic_order": "none", "formation_energy_with_spin_orbit_eV_per_atom": -0.538, "band_gap_with_spin_orbit_eV": 0.0, "states_at_fermi_level_with_spin_orbit_per_eV_per_atom": 0.46, "dimensions_of_bonding": 3, "is_polar": false, "nearest_neighbours_Å": {"Ni–Ni": 2.5, "Ta–Ni": 2.5, "Ni–Pt": 2.66}, "neighbours": {"Ta": "6 Ni at 2.50 to 2.76 Å, 5 Pt (3 at 2.71 and 2 at 2.81 Å) and 1 Ta at 3.11 Å [cuboctahedron]", "Ni1": "4 Ta at 2.57 Å, 6 Ni (4 at 2.63 and 2 at 2.70 Å) and 2 Pt at 2.67 Å [cuboctahedron]", "Ni2": "5 Ni (2 at 2.50, 2 at 2.63 and 1 at 2.70 Å), 4 Ta (1 at 2.50, 2 at 2.65 and 1 at 2.76 Å) and 3 Pt (2 at 2.66 and 1 at 3.04 Å) [cuboctahedron]", "Pt": "4 Ni (2 at 2.66, 1 at 2.67 and 1 at 3.04 Å), 5 Ta (3 at 2.71 and 2 at 2.81 Å) and 3 Pt (1 at 2.75 and 2 at 2.81 Å) [cuboctahedron]"}, "lowest_mixture_of_other_formulas": [{"formula": "TaNi2Pt", "space_group": "Pmn2_1", "share_of_atoms": 0.857, "formation_energy_eV_per_atom": -0.537, "structure_is_from": "our own calculations"}, {"formula": "TaPt", "space_group": "P4/mmm", "share_of_atoms": 0.143, "formation_energy_eV_per_atom": -0.69, "structure_is_by_analogy": true}], "energy_above_that_mixture_meV_per_atom": 23}, "notes_on_the_results": {"notes": ["The relaxed crystal is itself among the listed phases, one from Alexandria.", "No lower state came from starting with parallel spins."]}, "run_times": {"relaxation_and_ground_state": ["The learned potential PET-OMat, first guess at the structure, which DFT may not use (7 atoms): 11 s on 4 vCPUs (AMD EPYC).", "r²SCAN single point, 4 runs (7 atoms): from 8 s (360 k-points, light settings) to 21 s (360 k-points, spin-polarised, light settings) on 4 vCPUs (AMD EPYC), summing to 59 s.", "r²SCAN single point (7 atoms, 960 k-points): 11 s on 16 vCPUs (AMD EPYC).", "r²SCAN relaxation (7 atoms, 400 k-points, 6 steps): 12 s on 16 vCPUs (AMD EPYC).", "r²SCAN single point with band energies (7 atoms, 540 k-points, bands at 598 k-points): 12 s on 16 vCPUs (AMD EPYC).", "r²SCAN single point with density of states (7 atoms, 225 k-points, 1,800-point k-mesh for the density of states): 16 s on 16 vCPUs (AMD EPYC).", "r²SCAN+SOC single point with density of states (7 atoms, 225 k-points, 1,800-point k-mesh for the density of states): 44 s on 16 vCPUs (AMD EPYC).", "Together these used 30 vCPU-minutes."]}}